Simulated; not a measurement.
{"formula": "Na2VCl5", "space_group": "C2/m", "property": "Bader charges", "method": {"name": "r²SCAN+U+rVV10 (U = 1 eV on V), with Bader's analysis of the density", "program": "our DFT code", "known_error": "In our tests on over 100 crystals, our DFT code's and VASP's mean charges of an element differed by 0.01 e in the median, and by about 0.3 e at most, in perchlorates, where our DFT code's match a calculation with all the electrons."}, "notes": ["A Bader charge is not an oxidation state: in a salt it's usually smaller, and in an alloy it also counts how the atoms share the space.", "Our own script averages the atoms' charges, and gives any maximum of the density on a bond between two like atoms of a non-metal or metalloid to those atoms.", "The remaining notes are on the crystal's structure and ground state.", "In our tests on five chlorides and bromides, the gap in r²SCAN with a U was up to 1.5 eV too narrow.", "r²SCAN+U+rVV10 can choose the wrong magnetic order, or give one to a crystal that really has none."], "structure": {"cell": {"a": 11.976, "b": 5.156, "c": 8.062, "beta": 127.39}, "sites": [["Na", "4i", 0.2029, 0, 0.7562], ["V", "2a", 0, 0, 0], ["Cl", "2b", 0, 0.5, 0], ["Cl", "4i", 0.0587, 0, 0.3348], ["Cl", "4i", 0.2415, 0, 0.1501]], "relaxed_in": "r²SCAN+U+rVV10 (U = 1 eV on V)", "starting_structure": "a calculated one from the Alexandria database"}, "values": {"mean_charges_e": {"Na": 0.88, "V": 1.8, "Cl": -0.71}, "mean_basin_volumes_Å3": {"Na": 9.1, "V": 9.7, "Cl": 32.3}}, "ground_state": {"method": "r²SCAN+U+rVV10", "program": "our DFT code", "energy_above_hull_meV_per_atom": 62, "magnetic_order": "antiferromagnetic"}, "notes_on_the_results": {"notes": ["The basins leave out 4% of the cell, where the density is under 0.001 electrons per bohr³."]}, "run_times": {"this_property": ["Our DFT code, r²SCAN+U+rVV10 single point with Bader charges (16 atoms, 96 k-points, spin-polarised): 45 s on 16 vCPUs (Intel Xeon)."]}}